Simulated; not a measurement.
{"material": "amorphous Ga₇₉Si₂₁ oxide", "nominal_atomic_percent": {"Ga": 30.33, "O": 61.61, "Si": 8.06}, "how_its_cells_were_made": "The learned potential PET-MAD-S 1.6 cooled 6 melts of about 99 atoms (starting temperature 3600 to 4000 K) at 79 to 89 K/ps, with its pressure corrected to DFT's, to 45% of their starting temperature, and then to 300 K in a few ps. VASP, in r²SCAN+rVV10 without spin, then relaxed each glass's atoms and volume at 0 K. Springs kept the hot anions from pairing. So fast a quench leaves more disorder than a real glass has, and the composition may really crystallise or unmix.", "cell": "Number 3 of 6. One cell's values scatter about the glass's.", "atoms_in_the_cell": {"Ga": 30, "O": 61, "Si": 8}, "structure": {"method": "A learned potential's quench, last relaxed in r²SCAN+rVV10 by our DFT code.", "cubic_cell_side_angstrom": 10.83, "positions_angstrom": {"Ga": [[10.23, 5.8, 9.76], [7.42, 7.33, 9.94], [3.67, 3.73, 3.49], [5.47, 5.83, 4.72], [4.65, 8.61, 10.62], [6.36, 1.27, 9.7], [8.43, 3.12, 6.73], [7.16, 4.85, 1.94], [5.65, 3.51, 7.46], [4.46, 0.72, 4.01], [4.87, 6.82, 7.75], [1.34, 10.32, 5.42], [6.74, 2.79, 4.59], [1.53, 8.0, 7.51], [7.51, 3.78, 9.83], [0.88, 4.75, 4.16], [7.13, 1.45, 1.99], [9.16, 8.8, 6.39], [6.95, 9.97, 4.15], [1.48, 3.48, 9.73], [10.14, 6.48, 2.51], [9.79, 1.43, 9.22], [2.17, 5.1, 1.29], [2.87, 4.95, 6.4], [8.03, 6.0, 7.46], [2.68, 6.14, 9.4], [4.29, 8.94, 6.01], [9.52, 0.8, 5.8], [9.95, 3.7, 1.07], [4.54, 3.52, 0.01]], "O": [[0.97, 5.25, 9.06], [6.5, 0.85, 3.64], [7.43, 4.19, 8.02], [9.26, 4.31, 10.27], [4.97, 8.1, 1.49], [2.8, 6.61, 7.51], [10.07, 5.69, 4.34], [10.62, 10.77, 2.32], [4.24, 7.16, 9.55], [8.41, 10.14, 5.22], [2.3, 6.7, 0.37], [1.86, 3.15, 3.96], [5.13, 10.0, 4.85], [1.11, 5.71, 2.65], [7.33, 6.95, 0.91], [9.05, 5.04, 2.02], [1.25, 8.95, 1.22], [6.32, 4.35, 0.32], [0.91, 3.86, 0.69], [8.65, 7.01, 6.0], [3.45, 2.03, 0.21], [0.52, 1.38, 5.44], [2.85, 0.81, 5.09], [3.84, 0.42, 2.34], [6.52, 2.32, 6.44], [9.39, 2.1, 1.57], [10.82, 7.44, 6.72], [3.93, 10.26, 10.62], [6.69, 4.62, 5.25], [6.97, 3.17, 2.69], [9.51, 4.85, 6.88], [10.11, 8.22, 2.87], [1.06, 5.32, 5.87], [6.56, 6.55, 8.44], [4.76, 2.55, 4.26], [3.76, 4.32, 1.77], [8.09, 10.8, 1.56], [1.43, 9.43, 3.86], [10.01, 0.17, 10.52], [8.03, 2.01, 9.94], [5.49, 2.87, 9.24], [7.03, 8.45, 3.21], [5.78, 1.15, 0.65], [3.13, 4.4, 9.96], [8.93, 6.79, 9.01], [9.17, 1.57, 7.49], [4.53, 4.91, 7.34], [5.01, 7.22, 5.82], [5.13, 8.85, 7.66], [7.92, 9.06, 7.75], [0.57, 2.2, 9.01], [6.08, 6.07, 2.9], [2.5, 9.21, 6.49], [3.67, 5.19, 4.62], [1.28, 8.11, 9.37], [6.45, 8.92, 9.88], [10.56, 6.9, 0.43], [6.21, 0.23, 8.32], [10.58, 10.05, 6.43], [2.51, 3.11, 6.51], [8.68, 2.38, 5.03]], "Si": [[6.5, 9.5, 8.3], [4.12, 0.68, 0.8], [6.33, 7.55, 2.1], [1.08, 7.8, 0.13], [9.58, 0.49, 1.21], [1.94, 2.16, 5.36], [10.22, 6.06, 5.96], [0.44, 9.32, 2.61]]}}, "density": {"method": "The volume that VASP's r²SCAN+rVV10 gave after the learned potential's quench.", "known_error": "It was 4% from the measured density (root mean square) in 45 oxide glasses and dense films.", "g_per_cm3": 4.3}, "thermal_conductivity": {"method": "Calculated by the harmonic theory of Allen and Feldman, in r²SCAN+rVV10 without spin, by our plane-wave PAW DFT code. That relaxed the cell's atoms again at its volume, to 0.003 eV/Å, and found its force constants by perturbation theory, at 500 eV and Γ. They were interpolated to 4×4×4 wavevectors, with the long-ranged forces of the Born charges. A mode's diffusivity sums its couplings to the others by the heat flux, and we gave that sum's delta function a Gaussian's standard deviation of 1.2 meV, which is four spacings of the lower half of the modes. The modes have Bose–Einstein statistics, and the structure is frozen at every temperature. Anharmonicity, the long free paths of sound waves, any electrons' heat and a film's interfaces are left out.", "known_error": "It usually reads low, and it failed its check on films. For about 55 bulk oxide glasses at room temperature, it gave a median 0.8 of the measured value, and 0.65 to 1.1 for eight in ten. About a quarter of those were measured as diffusivities, which we multiplied by our own heat capacities. For 19 oxide and nitride films the median was 0.8 too, but that range was 0.5 to 1.6, and it predicted the changes between one laboratory's films no better than assuming none. In–Zn and In–Ga–Zn oxides read 0.45 to 0.75, and no oxide of Hf or Zr could be checked. Other temperatures are nearly unchecked, and the cold values can be much lower still, as Si₃N₄'s was at 100 K.", "at_300_k_w_per_m_k": 0.701, "along_x_y_and_z_at_300_k_w_per_m_k": [0.681, 0.726, 0.696], "by_temperature_w_per_m_k": {"100 K": 0.394, "150 K": 0.52, "200 K": 0.603, "250 K": 0.66, "300 K": 0.701, "400 K": 0.753, "500 K": 0.783, "600 K": 0.801}}, "dielectric_response": {"method": "Perturbation theory in r²SCAN+rVV10 by our DFT code, on a shifted 2×2×2 mesh, with the ions' part from the harmonic modes at Γ. One soft mode can dominate that part in a cell.", "known_error": "These weren't themselves checked against measurements. In 356 oxide cells both constants were a median 2% above those of a method in VASP, whose static constant erred by about 25% against measured oxides. That one was 1.6 to 1.8 times too high for five of nine films with much La or Zr, and only 0.4 to 0.6 of the four highest measured constants, those of Nb₂O₅, SrTa₂O₆, LaLuO₃ and a bismuth borate.", "electronic_dielectric_constant": 3.06, "static_dielectric_constant": 9.04, "mean_born_charges_e": {"Ga": 2.87, "O": -1.84, "Si": 3.24}}, "run_times": ["r²SCAN+rVV10 relaxation, perturbation theory with a field and Allen–Feldman sums in our DFT code (99 atoms): 603 s on 16 vCPUs (AMD EPYC)."]}